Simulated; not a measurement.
{"formula": "PbSe3", "space_group": "P2_1/m", "property": "infrared spectrum", "method": {"name": "r²SCAN+rVV10, from the harmonic vibrations at Γ and the Born charges, with the response to a field in r²SCAN", "program": "dft", "known_error": "In our tests of r²SCAN on 200 measured infrared and Raman lines of 41 crystals, half of the frequencies were within 1.6% and nine in ten within 7%, soft ones worst, but no intensity was compared with a measurement."}, "notes": ["By symmetry, the optical modes are 8Ag + 4Bg, seen in Raman spectra alone; and 3Au + 6Bu, seen in infrared spectra alone.", "Only a few kinds of bond are examined in naming a mode's motion, so it may also stretch others.", "The lines are at their harmonic, transverse frequencies. Stability away from Γ wasn't calculated. Intensities are areas, averaged over directions and for a mole of the formula as it's written. A relative one has the largest as 100, and is null where symmetry forbids the line. Brackets give the direction of the field that is absorbed. Only the main shares of the kinetic energy are given.", "The values leave out spin–orbit coupling.", "The remaining notes are on the crystal's structure and ground state.", "Without spin–orbit coupling, the gap in r²SCAN+rVV10 of a compound of Pb, Bi or Po can be far wider than the real one, as it is in PbTe and Bi₂Te₃."], "caution": "The crystal's structure or ground state is in some doubt; see the notes after the results.", "structure": {"cell": {"a": 6.066, "b": 4.195, "c": 9.632, "beta": 105.53}, "sites": [["Pb", "2e", 0.2191, 0.25, 0.4126], ["Se", "2e", 0.6929, 0.25, 0.3772], ["Se", "2e", 0.7371, 0.25, -0.0548], ["Se", "2e", 1.0277, 0.25, 0.8506]], "relaxed_in": "r²SCAN+rVV10", "starting_structure": "a calculated one from the Alexandria database"}, "values": {"infrared_active_lines": 9, "strongest_line_cm-1": 82, "its_intensity_km_per_mol": 414, "total_intensity_km_per_mol": 867, "highest_polar_longitudinal_frequency_cm-1": 351, "lines": [{"frequency_cm-1": 26, "symmetry": "Bu (⊥ b)", "relative_intensity": 0, "raman_active": false, "kinetic_energy": "Se 68%, Pb 32%", "motion": "shifts Se₂ groups"}, {"frequency_cm-1": 30, "symmetry": "Au (∥ b)", "relative_intensity": 0, "raman_active": false, "kinetic_energy": "Se 82%, Pb 18%"}, {"frequency_cm-1": 36, "symmetry": "Ag", "relative_intensity": null, "raman_active": true, "kinetic_energy": "Se 98%"}, {"frequency_cm-1": 44, "symmetry": "Bg", "relative_intensity": null, "raman_active": true, "kinetic_energy": "Pb 76%, Se 24%"}, {"frequency_cm-1": 49, "symmetry": "Ag", "relative_intensity": null, "raman_active": true, "kinetic_energy": "Pb 77%, Se 23%"}, {"frequency_cm-1": 52, "symmetry": "Bu (⊥ b)", "relative_intensity": 5, "raman_active": false, "kinetic_energy": "Se 77%, Pb 23%", "motion": "shifts Se₂ groups"}, {"frequency_cm-1": 64, "symmetry": "Au (∥ b)", "relative_intensity": 0, "raman_active": false, "kinetic_energy": "Se 89%", "motion": "turns Se₂ groups"}, {"frequency_cm-1": 64, "symmetry": "Ag", "relative_intensity": null, "raman_active": true, "kinetic_energy": "Pb 93%"}, {"frequency_cm-1": 82, "symmetry": "Bu (⊥ b)", "relative_intensity": 100, "raman_active": false, "kinetic_energy": "Se 78%, Pb 22%", "motion": "stretches Pb–Se"}, {"frequency_cm-1": 93, "symmetry": "Ag", "relative_intensity": null, "raman_active": true, "kinetic_energy": "Se 95%", "motion": "stretches Pb–Se"}, {"frequency_cm-1": 106, "symmetry": "Bg", "relative_intensity": null, "raman_active": true, "kinetic_energy": "Se 99%", "motion": "turns Se₂ groups"}, {"frequency_cm-1": 112, "symmetry": "Au (∥ b)", "relative_intensity": 52, "raman_active": false, "kinetic_energy": "Se 76%, Pb 24%", "motion": "stretches Pb–Se"}, {"frequency_cm-1": 114, "symmetry": "Bg", "relative_intensity": null, "raman_active": true, "kinetic_energy": "Se 78%, Pb 22%", "motion": "stretches Pb–Se"}, {"frequency_cm-1": 116, "symmetry": "Bu (⊥ b)", "relative_intensity": 7, "raman_active": false, "kinetic_energy": "Se 98%", "motion": "turns Se₂ groups"}, {"frequency_cm-1": 122, "symmetry": "Bg", "relative_intensity": null, "raman_active": true, "kinetic_energy": "Se 100%", "motion": "shifts Se₂ groups"}, {"frequency_cm-1": 141, "symmetry": "Ag", "relative_intensity": null, "raman_active": true, "kinetic_energy": "Se 100%", "motion": "shifts Se₂ groups"}, {"frequency_cm-1": 145, "symmetry": "Ag", "relative_intensity": null, "raman_active": true, "kinetic_energy": "Se 77%, Pb 23%", "motion": "stretches Pb–Se"}, {"frequency_cm-1": 153, "symmetry": "Bu (⊥ b)", "relative_intensity": 27, "raman_active": false, "kinetic_energy": "Se 73%, Pb 27%", "motion": "stretches Pb–Se"}, {"frequency_cm-1": 165, "symmetry": "Ag", "relative_intensity": null, "raman_active": true, "kinetic_energy": "Se 99%"}, {"frequency_cm-1": 348, "symmetry": "Bu (⊥ b)", "relative_intensity": 17, "raman_active": false, "kinetic_energy": "Se 100%", "motion": "stretches Se–Se"}, {"frequency_cm-1": 365, "symmetry": "Ag", "relative_intensity": null, "raman_active": true, "kinetic_energy": "Se 100%", "motion": "stretches Se–Se"}]}, "ground_state": {"method": "r²SCAN+rVV10", "program": "dft", "energy_above_hull_meV_per_atom": 93, "magnetic_order": "none"}, "notes_on_the_results": {"notes": ["The Born charges, as means over directions and each element's atoms, are 3.48 for Pb and −1.16 for Se. A line's dipole needn't follow from the mean Born charges, since their principal values run from 2.52 to 4.72 for Pb and from −5.15 to 1.57 for Se.", "The remaining notes are on the crystal's structure and ground state.", "The crystal's relaxation moved far from the starting structure."]}, "run_times": {"this_property": ["r²SCAN+rVV10 finite-difference Γ-point phonons with their ground state (8 atoms, 168 k-points): 68 s on 16 vCPUs (AMD EPYC).", "r²SCAN DFPT permittivity and Born charges with their ground state (8 atoms, 168 k-points, 1,274-point k-mesh for the density and further k-points of its own for the field's response): 2.2 min on 16 vCPUs (AMD EPYC).", "Together these used 54 vCPU-minutes."]}}